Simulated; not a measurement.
{"subject": "Segregation of B as an interstitial to the coincidence interface of tetragonal MoSi2(110) with Ta-terminated WC-type TaN(0001)", "series": ["Guests as interstitials at the coincidence interface of tetragonal MoSi2(110) with Ta-terminated WC-type TaN(0001), in which the guest changes", "B as an interstitial at the interfaces of MoSi2 (C11b), in which the other material or the faces that meet changes"], "method": "Plane-wave PAW r²SCAN, at a cutoff of 510 eV, with no spin–orbit coupling, zero-point energy or entropy. The periodic cell has 135 sites and one guest for every 0.71 nm² of the interface, 9.0 Å from its images. Its size is fixed, and its second interface, whose atoms are held, is 13.6 Å away across the MoSi2. The learned potential PET-MAD proposed forms at the interface from 66 starts. r²SCAN relaxed 6 of those forms, mostly the likeliest to be lowest. The perfect crystal, in a cell of 81 sites, was searched likewise. Throughout, the perfect crystal included, the guest is an added atom. It may prefer another sort of site, which isn't compared here. A guest beside a vacancy wasn't tried, and a large one may lie lower there. Nor was it tried on the sites of the TaN or inside that, where it may lie lower. Relaxations ran to 0.015 eV/Å, looser than the program's default, on 6 k-points with a Gaussian smearing of 0.25 eV. Each energy is a single point on 34 k-points, at a smearing of 0.15 eV, with a search for lower electronic states, extrapolated to no smearing. In those the program solves a few k-points and interpolates to the rest, which isn't its default, and the search's trials take a coarser mesh. The other cells' meshes are about as dense. The other methods are such single points on r²SCAN's lowest structures, scaled to their own volume of MoSi2: PBEsol (480 eV, lengths × 0.9978) and RPBE (480 eV, lengths × 1.0101). Neighbours are an element's atoms up to 1.25 times as far as its nearest. A segregation energy is a form's energy less that of the guest's lowest form in the perfect crystal, so a negative one means that the interface binds it. The perfect crystal's lowest form was also relaxed in r²SCAN in a cell of 432 sites. That changes its lowest energy by -0.38 eV in r²SCAN, -0.33 eV in PBEsol and -0.31 eV in RPBE, and the segregation energies count from there. Whether the guest would dissolve or precipitate isn't tested.", "known_errors": "In our tests on 6 cases at interfaces, twice the area moved the lowest segregation energy by 0.04 eV on average (8% of the mean size, and at most 0.11 eV), and the change in the work of separation by 0.07 eV on average (8% of the mean size, and at most 0.18 eV). Harder searches on other potentials found a form over 0.05 eV lower, in the bulk or at the interface, in none of 20 random cases, and on the faces in 4 of 20. None of those tests had a compound wire or SiO2. An added guest in a conducting compound has many forms. In MoSi2 and WSi2 a defect's energy can converge slowly with the cell's size. So a weak binding's sign may differ at a lower coverage. ", "lab_check": "Too few measurements could be compared to pass or fail our segregation energies at interfaces. Against the only one, a loosely measured enthalpy at Al's interface with Al₂O₃, r²SCAN bound the guest too weakly, by 57% of the measured size.", "clean_interface": {"method": "r²SCAN", "surface_cells_of_wire_and_partner": [4, 9], "angle_between_their_shortest_lattice_vectors_deg": 0.1, "wire_strain_percent": 0, "partner_principal_strains_percent": [2.8, 2.5], "wire_thickness_A": 13.6, "partner_thickness_A": 11.0, "wire_atoms_in_a_full_layer": 12, "wire_atoms_added_at_the_interface": 0, "wires_outer_layers": [{"atoms": 12, "spacing_from_the_partners_first_layer_A": 2.36}], "pairs_across_the_interface": {"Mo-N": {"shortest_A": 3.85}, "Mo-Ta": {"shortest_A": 2.56, "within_3.89_A": {"pairs_per_nm2": 24.0, "mean_A": 3.26}}, "Si-N": {"shortest_A": 3.72}, "Si-Ta": {"shortest_A": 2.53, "within_3.37_A": {"pairs_per_nm2": 25.4, "mean_A": 2.82}}}, "work_of_separation_J_m2": 4.58, "work_of_parting_one_layer_within_the_wire_J_m2": 3.77, "found_by": "learned potentials' searches over translations and the number of the wire's formula units, with the lowest forms relaxed in r²SCAN. The orientation and termination were chosen, and the interface was kept sharp."}, "in_the_perfect_crystal": [{"form": "interstitial", "r²SCAN": {"nearest_site_of_the_clean_cell_A": 1.73, "guest_to_neighbours_A": {"Si": [1.99, 1.99, 1.99, 1.99], "Mo": [2.49, 2.49, 2.49, 2.49]}, "guest_Voronoi_volume_A3": 8.9, "largest_move_of_the_host_A": 0.26, "guest_Bader_charge_e": -2.36}}], "at_the_interface": [{"form": "interstitial, 0.2 Å from the plane", "such_places_per_nm2": 1.41, "r²SCAN": {"nearest_site_of_the_clean_cell_A": 1.43, "guest_to_neighbours_A": {"Si": [1.91, 1.95], "Ta": [2.19, 2.24, 2.39], "Mo": [2.39, 2.54]}, "guest_Voronoi_volume_A3": 9.9, "largest_move_of_the_host_A": 0.5, "guest_Bader_charge_e": -2.16, "segregation_energy_eV": -1.83}}, {"form": "interstitial, 0.2 Å from the plane", "such_places_per_nm2": 1.41, "r²SCAN": {"nearest_site_of_the_clean_cell_A": 1.58, "guest_to_neighbours_A": {"Si": [1.92, 1.96], "Ta": [2.19, 2.3, 2.42], "Mo": [2.42, 2.5]}, "guest_Voronoi_volume_A3": 10.2, "largest_move_of_the_host_A": 0.36, "guest_Bader_charge_e": -2.28, "segregation_energy_eV": -1.64}}, {"form": "interstitial, 0.1 Å from the plane", "such_places_per_nm2": 1.41, "r²SCAN": {"nearest_site_of_the_clean_cell_A": 1.42, "guest_to_neighbours_A": {"Si": [1.92, 1.99], "Ta": [2.16, 2.28, 2.48], "Mo": [2.44, 2.56]}, "guest_Voronoi_volume_A3": 10.4, "largest_move_of_the_host_A": 0.52, "guest_Bader_charge_e": -2.17, "segregation_energy_eV": -1.6}}, {"form": "interstitial, 0.1 Å from the plane", "such_places_per_nm2": 1.41, "r²SCAN": {"nearest_site_of_the_clean_cell_A": 1.5, "guest_to_neighbours_A": {"Si": [1.92, 2.0], "Ta": [2.15, 2.21, 2.38], "Mo": [2.38, 2.56]}, "guest_Voronoi_volume_A3": 9.9, "largest_move_of_the_host_A": 0.43, "guest_Bader_charge_e": -2.09, "segregation_energy_eV": -1.3}}, {"form": "interstitial, 0.2 Å from the plane", "such_places_per_nm2": 1.41, "r²SCAN": {"nearest_site_of_the_clean_cell_A": 1.2, "guest_to_neighbours_A": {"Si": [1.9, 1.97], "Ta": [2.17, 2.27, 2.38], "Mo": [2.41, 2.53]}, "guest_Voronoi_volume_A3": 9.9, "largest_move_of_the_host_A": 0.78, "guest_Bader_charge_e": -2.17, "segregation_energy_eV": -1.2}}], "lowest_form": {"segregation_energy_eV": {"r²SCAN": -1.83, "PBEsol": -1.8, "RPBE": -1.77}, "agreement": "The methods agree on the sign. In r²SCAN, PBEsol and RPBE the interface binds the guest. They span 0.06 eV, or 3% of the largest."}, "cohesion": {"method": "The cell is parted between its two materials by 13 Å of vacuum, with a dipole correction, and relaxed. The change in the work of separation is the guest's energy on the faces less that in its lowest form at the interface (Rice and Wang's measure), so a positive one strengthens it and a negative one embrittles it. This is ideal brittle parting, with no plasticity, and it matters only as far as the guest gathers there. r²SCAN relaxed 5 of the potential's forms on the faces. The two materials stay joined at the cell's second interface.", "lab_check": "This sort missed its lab check, of the sign of a guest's effect on adhesion. With the guest in the lowest form that counted on either face, r²SCAN (in some cases r²SCAN+rVV10) had the right sign in 12 of 13 cases where it lowers a measured adhesion, and in 6 of 11 where it raises one (3 of 11 before we found values on oxides' faces unsound, and stopped counting them). With the guest kept on the wire's face those were 9 of 13 and 9 of 11. Most of the measurements are loose, and a bare face can be far more reactive than a real one.", "doubts": ["Some of these results are doubtful; see the notes after them."], "with_the_guest_on_the_face_of_the_wire": {"form": "added, 1.0 Å beyond the outermost plane of the face of MoSi2", "r²SCAN": {"guest_to_neighbours_A": {"Si": [1.87, 1.87], "Mo": [2.42, 2.42]}, "largest_move_of_the_host_A": 0.31, "guest_Bader_charge_e": -1.88, "change_in_work_function_eV": 0.54, "segregation_energy_eV": -1.54}, "change_in_work_of_separation_eV_per_guest": {"r²SCAN": 0.3, "PBEsol": 0.45, "RPBE": 0.28}, "at_this_coverage": {"r²SCAN": {"J_m2": 0.07, "percent_of_the_clean_work": 1.5}}, "agreement": "The methods agree on the sign. In r²SCAN, PBEsol and RPBE it raises the work of this parting, which isn't the easiest. They span 0.17 eV, or 38% of the largest."}, "with_the_guest_on_the_face_of_the_other_material": {"form": "added, 1.3 Å beyond the outermost plane of the face of TaN", "r²SCAN": {"guest_to_neighbours_A": {"Ta": [2.18, 2.18, 2.18]}, "largest_move_of_the_host_A": 0.07, "guest_Bader_charge_e": -1.3, "change_in_work_function_eV": 0.06, "segregation_energy_eV": -2.49}, "change_in_work_of_separation_eV_per_guest": {"r²SCAN": -0.65, "PBEsol": -0.27, "RPBE": -0.54}, "at_this_coverage": {"r²SCAN": {"J_m2": -0.15, "percent_of_the_clean_work": -3.2}}, "agreement": "The methods agree on the sign. In r²SCAN, PBEsol and RPBE it lowers the work of separation of the interface. They span 0.38 eV, or 58% of the largest."}, "notes_on_the_results": {"doubts": ["In r²SCAN, on the faces, the cell without the guest is magnetic, which may be an artefact.", "The clean MoSi2 parts more easily within itself, so this isn't where the joint would break, and its own atoms may also gain by staying on the other face."]}}, "structure": {"about": "The lowest form at the interface, relaxed in r²SCAN, in Å, from the guest outwards. The interface is normal to z.", "cell": [[9.035, 0.0, 0.0], [4.496, 7.837, 0.0], [-0.118, 0.205, 24.664]], "atoms": "B 0.00 0.00 0.00; Si -1.21 0.93 -1.15; Si 1.33 -0.73 -1.23; Ta 1.39 -0.96 1.40; Ta -0.20 1.71 1.44; Ta -1.63 -0.92 1.48; Mo -1.02 -1.90 -1.03; Mo 1.20 1.98 -1.04; N -0.18 -0.05 2.92; Si -3.24 -0.52 -0.68; Si 1.24 -3.14 -0.86; Si 0.09 -1.25 -3.30; Si 0.12 1.39 -3.28; Si -0.90 3.35 -0.89; Ta 2.86 1.74 1.40; Si 3.54 0.64 -0.88; Ta -3.19 1.53 1.50; Ta -0.10 -3.58 1.41; Mo -2.15 0.09 -3.28; N 1.30 2.54 2.83; Mo 2.39 0.07 -3.26; N 2.82 -0.06 2.90; N 1.32 -2.68 2.88; N -1.72 2.54 2.89; N -1.68 -2.67 2.83; N -3.21 -0.12 2.94; Ta 1.31 -0.93 4.29; Ta -0.20 1.68 4.30; Si -2.11 -2.52 -3.31; Si -3.23 -3.14 -1.24; Ta -1.70 -0.94 4.30; Si -2.17 2.71 -3.25; Si 2.40 -2.55 -3.24; Si 2.37 2.67 -3.23; Si 3.37 3.36 -0.88; Ta -3.20 -3.52 1.29; Mo 0.12 -3.84 -3.26; Ta -4.75 -0.94 1.50; Ta 2.81 1.68 4.28; Ta -0.19 -3.55 4.27; Si -4.39 -1.23 -3.24; Ta -3.21 1.67 4.31; Si -1.02 0.71 -5.50; Si 1.28 -0.58 -5.52; N -0.20 -0.06 5.73; N 4.33 2.54 2.89; Si 4.63 1.40 -3.21; Mo -5.46 -1.92 -1.00; Mo -1.00 -1.89 -5.53; Mo 1.25 2.02 -5.52; N -4.71 -2.68 2.84; Mo 5.71 2.17 -1.01; N 2.81 -0.06 5.73; N 1.29 2.55 5.71; Ta -3.20 -3.55 4.24; Si -3.26 -0.58 -5.52; N 1.31 -2.67 5.71; Ta -4.71 -0.94 4.32; Si 1.25 -3.21 -5.50; N -1.71 2.55 5.73; N -1.71 -2.68 5.69; Si -1.00 3.33 -5.53; Si 3.51 0.71 -5.52; N -3.22 -0.07 5.74; Mo -4.39 -3.85 -3.28; Mo -3.27 2.02 -5.51; Si -3.27 -3.21 -5.52; Ta 1.30 -0.93 7.15; Si 3.52 3.33 -5.50; Ta -0.21 1.68 7.17; Ta -6.30 -3.58 1.41; Ta -1.72 -0.92 7.13; N 4.30 2.55 5.71; Ta 2.80 1.68 7.15; N -4.71 -2.68 5.72; Si 0.15 1.37 -7.76; Si 0.13 -1.27 -7.79; Ta -0.21 -3.54 7.11; Mo -5.52 -1.89 -5.51; Ta -3.23 1.68 7.16; Mo -2.12 0.05 -7.76; Mo 2.39 0.05 -7.77; Ta -6.21 -3.56 4.28; Si -2.10 -2.56 -7.78; Si -2.15 2.66 -7.78; Si 2.41 -2.56 -7.76; Si 2.39 2.66 -7.76; N -0.19 -0.06 8.56; Ta -3.22 -3.54 7.12; Ta -4.73 -0.93 7.18; Mo 0.15 -3.86 -7.78; Si -4.40 -1.27 -7.76; N 1.29 2.54 8.56; N 2.79 -0.05 8.60; N 1.29 -2.68 8.55; N -1.76 -2.64 8.48; N -1.72 2.56 8.57; N -3.22 -0.05 8.59; Si 4.66 1.37 -7.78; Mo -4.37 -3.87 -7.78; N 4.30 2.57 8.55; Si -1.01 0.68 -9.97; Ta -6.22 -3.54 7.15; Si 1.28 -0.61 -10.04; Ta 1.31 -0.98 10.01; Ta -1.69 -0.90 9.96; N -4.73 -2.68 8.59; Ta -0.17 1.68 10.10; Mo -0.97 -1.93 -10.05; Mo 1.28 2.02 -10.02; Si -3.21 -0.60 -9.97; Ta -0.32 -3.46 9.90; Ta 2.85 1.68 10.01; Si -0.99 3.31 -10.04; Si 1.29 -3.23 -10.06; Ta -3.20 1.76 10.01; Si 3.52 0.69 -10.04; Mo -3.24 1.99 -10.03; Si -3.23 -3.23 -10.05; Ta -3.23 -3.57 9.95; Si 3.55 3.31 -10.08; Ta -4.72 -0.95 10.11; Mo -5.51 -1.92 -10.01; Si 0.13 1.31 -12.04; Si -0.04 -1.05 12.27; Ta -6.27 -3.62 10.04; Mo -2.14 0.01 -12.25; Mo 2.37 0.05 -12.26; Si -2.15 -2.40 12.17; Si 2.35 -2.28 12.31; Si -2.16 2.77 12.29; Si 2.24 2.90 12.28; Si -4.31 -1.29 -12.04; Mo 0.29 -3.96 -12.27; Si 4.53 1.47 12.30; Mo -4.36 -3.85 -12.27"}, "run_times": ["relaxations with the learned potential PET-MAD, which propose the guest's sites, 4 runs (81 to 135 atoms): 122 to 195 s each on 16 vCPUs (AMD EPYC, Intel Xeon).", "r²SCAN relaxation, 15 runs (81 to 136 atoms): 67 to 2,562 s each on 8 vCPUs (AMD EPYC, Intel Xeon).", "r²SCAN single point, with a search for lower electronic states, in the DFT code, 4 runs (81 to 82 atoms): 230 to 507 s each on 8 vCPUs (AMD EPYC).", "PBEsol stresses of the perfect crystal, for its lattice, in the DFT code (3 atoms): 20 s on 16 vCPUs (AMD EPYC).", "PBEsol single point, with a search for lower electronic states, in the DFT code, 4 runs (81 to 82 atoms): 78 to 255 s each on 8 vCPUs (AMD EPYC, Intel Xeon).", "RPBE stresses of the perfect crystal, for its lattice, in the DFT code (3 atoms): 19 s on 16 vCPUs (AMD EPYC).", "RPBE single point, with a search for lower electronic states, in the DFT code, 4 runs (81 to 82 atoms): 99 to 208 s each on 8 vCPUs (AMD EPYC).", "r²SCAN single point, with a search for lower electronic states, in the DFT code (135 atoms): 815 s on 16 vCPUs (AMD EPYC).", "r²SCAN single point, with a search for lower electronic states, in the DFT code, 10 runs (136 to 433 atoms): 43 to 127 s each on one H100.", "PBEsol single point, with a search for lower electronic states, in the DFT code, 6 runs (136 to 433 atoms): 23 to 66 s each on one H100.", "PBEsol single point, with a search for lower electronic states, in the DFT code, 2 runs (135 atoms): 23 to 97 s each on one H200.", "RPBE single point, with a search for lower electronic states, in the DFT code, 6 runs (136 to 433 atoms): 20 to 91 s each on one H100.", "RPBE single point, with a search for lower electronic states, in the DFT code, 2 runs (135 atoms): 31 to 83 s each on one H200.", "r²SCAN relaxation, in which at least one calculation stopped for want of memory, 7 runs: 662 to 3,459 s each on 8 vCPUs (AMD EPYC, Intel Xeon).", "r²SCAN relaxation (135 atoms): 16 s on one H200.", "r²SCAN relaxation, 7 runs (135 to 433 atoms): 16 to 23 s each on one H100.", "r²SCAN single point, with a search for lower electronic states, in the DFT code (135 atoms): 166 s on one H200.", "rev-vdW-DF2 stresses of the perfect crystal, for its lattice, in the DFT code (3 atoms): 36 s on 16 vCPUs (Intel Xeon).", "rev-vdW-DF2 single point, with a search for lower electronic states, in the DFT code, 2 runs (81 to 82 atoms): 112 to 179 s each on 8 vCPUs (AMD EPYC, Intel Xeon).", "rev-vdW-DF2 single point, with a search for lower electronic states, in the DFT code, 2 runs (432 to 433 atoms): 22 to 34 s each on one H100."]}